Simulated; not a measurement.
{"formula": "LaNiIn3", "space_group": "I4mm", "property": "Bader charges", "method": {"name": "r²SCAN, with Bader's analysis of the density", "program": "our DFT code", "known_error": "In our tests on over 100 crystals, our DFT code's and VASP's mean charges of an element differed by 0.01 e in the median, and by about 0.3 e at most, in perchlorates, where our DFT code's match a calculation with all the electrons."}, "notes": ["Sites are numbered by element in the order of the structure's list, and are given only where an element's atoms differ by 0.05 e or more.", "A Bader charge is not an oxidation state: in a salt it's usually smaller, and in an alloy it also counts how the atoms share the space.", "Our own script averages the atoms' charges, and gives any maximum of the density on a bond between two like atoms of a non-metal or metalloid to those atoms.", "Electrons between the atoms, as in an electride, count as an atom's unless the density has a maximum there."], "values": {"mean_charges_e": {"La": 1.46, "Ni": -0.67, "In": -0.26}, "charges_of_unlike_sites_e": {"In1": -0.49, "In2": -0.15}, "mean_basin_volumes_Å3": {"La": 24.7, "Ni": 18.0, "In": 25.1}}, "structure": {"cell": {"a": 4.606, "c": 11.117}, "sites": [["La", "2a", 0, 0, 0], ["Ni", "2a", 0, 0, 0.3588], ["In", "2a", 0, 0, 0.5809], ["In", "4b", 0, 0.5, 0.2585]], "relaxed_in": "r²SCAN", "starting_structure": "a calculated one from the Open Quantum Materials Database"}, "ground_state": {"method": "r²SCAN", "program": "our DFT code", "energy_above_hull_meV_per_atom": 5, "magnetic_order": "none"}, "run_times": {"this_property": ["Our DFT code, r²SCAN single point with Bader charges (5 atoms, 864 k-points): 44 s on 4 vCPUs (Intel Xeon)."]}}